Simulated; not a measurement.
{"formula": "Cr3PdN", "space_group": "P-4m2", "property": "dilute substitutional solute", "of": {"solute": "Bi"}, "method": {"name": "r²SCAN supercell, relaxed in a fixed cell and corrected for its strain", "program": "dft", "known_error": "In pure non-magnetic metals, plain r²SCAN missed 22 measured heats of solution by 0.13 eV on average and up to 0.5, 32 changes of volume by 0.6 Å³ and up to 3.8, with transition metals' the worst, and 18 bindings with a vacancy by 0.07 eV and up to 0.2, and all three heats at saturation were 0.3 to 0.7 eV too high; no compound was checked; no magnet was checked in this functional."}, "notes": ["One atom of Bi took the place of one of Pd or Cr or N in an antiferromagnetic supercell of 80 atoms that repeats every 11.2 Å, and the atoms were relaxed in the fixed cell. Each of four unlike sites was calculated.", "An element's sites are numbered in the order in which the structure lists them.", "The remaining notes are on the crystal's structure and ground state.", "A non-collinear magnetic order, of which none was calculated, may be lower.", "r²SCAN can give a metal moments that are too large, or that the real one lacks, and can choose the wrong order.", "r²SCAN's large moments on Cr made several metals' volumes over 5% too large in our tests.", "r²SCAN puts the magnetic metals Cr, Fe and Co too low in energy beside many of their compounds, so this crystal's energy above the hull may be too high."], "caution": "Some of these results are doubtful; see the notes after them.", "structure": {"cell": {"a": 3.943, "c": 4.037}, "sites": [["Cr", "1a", 0, 0, 0], ["Cr", "2g", 0, 0.5, 0.4733], ["Pd", "1b", 0.5, 0.5, 0], ["N", "1d", 0, 0, 0.5]], "relaxed_in": "r²SCAN", "starting_structure": "a calculated one from the Materials Project"}, "values": {"replaces": "Pd", "heat_of_solution_from_its_element_eV": 0.78, "chemical_potential_of_the_replaced_atom_for_that_heat_from_its_element_eV": -0.3, "heat_of_solution_at_saturation_eV": 1.08, "change_of_volume_Å3_per_solute_atom": 10.7}, "ground_state": {"method": "r²SCAN", "program": "dft", "energy_above_hull_meV_per_atom": 24, "magnetic_order": "antiferromagnetic"}, "notes_on_the_results": {"notes": ["Its heat of solution on Pd is 0.78 eV, counted from rhombohedral Bi (space group R-3m). By these energies the host lies above a mixture of other phases, and so can't grow in equilibrium. The conditions that those would set stand in for its growth, with a chemical potential, counted from the element at 0 K, of −0.30 eV for Pd. The heat would be 2.48 eV on Cr1, 2.68 eV on Cr2 and 5.91 eV on N. At saturation the heat on Pd is 1.08 eV, with chemical potentials, counted from the elements at 0 K, of −0.30 eV for Bi and −0.30 eV for Pd, in equilibrium with elemental Cr, solid CrPd (structure by analogy) and solid PdBi from the Materials Project. That heat depends on how stable solid CrPd really is, for which only a predicted structure was used. The higher the heat at saturation, the less dissolves. The host lies 24 meV per atom above its competing phases of other formulas, and is taken as level with them for the chemical potentials, which is a convention: setting them by the host and some of those phases could move a heat by many times that much.", "With the Bi on Pd, relaxing moves the nearest atoms: 12 Cr by 0.09 Å outwards. The Bi stays on the site, and as nearest neighbours has 12 Cr at 2.83 to 3.00 Å. By the cell's stress and the host's bulk modulus, each atom of Bi would swell the crystal by 10.7 Å³, or 85% of a mean atom's volume. For the fixed cell's strain, 0.03 eV has been taken off its energy there. For a large misfit, larger cells changed the heats by up to 0.2 eV in our three tests, and may change them by more. The Bi itself has next to no moment. The cell has a net moment of 0.58 μB.", "On Cr1 the Bi would change the volume by +16.7 Å³, and has 2 N at 2.34 Å and 4 Pd at 2.77 Å. On Cr2 it would change the volume by +17.1 Å³, and has 2 N at 2.30 Å. On N it would change the volume by +29.3 Å³, ends 1.72 Å off the site, and has 6 Cr at 2.48 to 2.93 Å and 2 Pd at 2.56 Å.", "No site between the atoms was calculated. Each cell was relaxed again after the Bi had been pushed 0.3 Å off its place, so that no symmetry could hold it. That lowered the cell's energy by 3.58 eV for the lone Bi on N, and the results above are for that form. A lower form may still have been missed. Zero-point motion and the entropy of vibrations are left out.", "The remaining notes are on the crystal's structure and ground state.", "The crystal's relaxation began in space group Pm-3m with 5 atoms in the primitive cell, and didn't keep that symmetry."]}, "run_times": {"this_property": ["Choice of a supercell: 2 s on 16 vCPUs (AMD EPYC).", "r²SCAN single point, 7 runs (spin-polarised): from 8 s (10 atoms, 1,152 k-points) to 9.9 min (80 atoms, 144 k-points) on 16 vCPUs, summing to 32 min.", "r²SCAN single point (80 atoms, 144 k-points, spin-polarised): 17 min on 32 vCPUs (Intel Xeon).", "r²SCAN relaxation in a fixed cell, 13 runs (80 atoms, 16 k-points, spin-polarised): from 76 s (6 steps) to 6.0 min (7 steps) on 16 vCPUs, summing to 42 min.", "Together these used 29 vCPU-hours.", "Its runs, timed or not, include those on the perfect crystal, but not any shared ones behind its elements' energies and its competing phases."]}}